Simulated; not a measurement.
{"formula": "Sr2ZrGeO6", "space_group": "Fm-3m", "property": "quasiparticle band gap", "method": {"name": "G₀W₀ from r²SCAN, without phonons or spin–orbit coupling, but for the values that name the coupling", "program": "dft", "known_error": "In our tests on 47 oxides of early transition metals, G₀W₀ from r²SCAN was nearly always too wide: by 0.3 eV on average against ten band gaps, and by 1.2 against 37 edges of absorption. With Ti, V or Cr that is probably partly because our basis is incomplete."}, "notes": ["For the gap with spin–orbit coupling, each band edge is moved as the coupling moves it in r²SCAN.", "Excitons absorb light below this gap: by some tens of meV in a covalent semiconductor, by up to several tenths of an eV in an oxide, and by 1 to 4 eV where molecular ions or separate groups, such as NO₂⁻ or VO₄³⁻, hold them.", "The DFT code gives the quasiparticle levels, and our own scripts extrapolate them in plane waves and k-points and interpolate them onto a denser mesh of k-points.", "Coordinates of k are in the reciprocal axes of the conventional cell."], "caution": "Some of these results are doubtful; see the notes after them.", "values": {"band_gap_eV": 6.62, "gap_type": "direct, or nearly so", "valence_top_at": "Γ", "conduction_bottom_at": "Γ", "least_direct_gap_eV": 6.62, "numerical_error_eV": 0.07, "quasiparticle_weight_at_valence_top": 0.78, "quasiparticle_weight_at_conduction_bottom": 0.82, "gap_between_the_same_states_in_r²SCAN_eV": 4.84, "gap_between_the_same_states_with_bare_exchange_eV": 15.5, "band_gap_with_spin_orbit_eV": 6.59, "least_direct_gap_with_spin_orbit_eV": 6.59}, "structure": {"cell": {"a": 7.925}, "sites": [["Sr", "8c", 0.25, 0.25, 0.25], ["Zr", "4a", 0, 0, 0], ["Ge", "4b", 0.5, 0.5, 0.5], ["O", "24e", 0.2611, 0, 0]], "relaxed_in": "r²SCAN", "starting_structure": "a calculated one from the Materials Project"}, "ground_state": {"method": "r²SCAN", "program": "dft", "energy_above_hull_meV_per_atom": 5, "band_gap_eV": 4.84, "magnetic_order": "none"}, "notes_on_the_results": {"notes": ["Other k-points, in another valley or along a flat band, lie so near an edge in energy that whether the gap is direct is too close to tell. Taken at face value, the valence band is 0.02 eV lower at a point near k = (0.33, 0, 0) than at Γ.", "On 64 k-points, with the screening and the empty bands cut off at 100 eV, G₀W₀'s gap is an unconverged 6.24 eV. Extrapolating the mesh, from 16 and 64 points, changes that by 0.00 eV. Extrapolating the basis, by runs with harder PAW files and cutoffs of up to 400 eV on a coarser mesh, and by a remainder that is fitted to higher cutoffs in small cells, changes it by +0.39 eV. The numerical error is about ±0.07 eV, mostly from the basis."]}, "run_times": {"this_property": ["G₀W₀@r²SCAN quasiparticle energies with their ground state, 5 runs (10 atoms): from 6 s (4 k-points, 324 bands, 100 eV screening cutoff) to 29 s (4 k-points, 1,226 bands, 260 eV screening cutoff) on 4 vCPUs (Intel Xeon), summing to 76 s.", "G₀W₀@r²SCAN quasiparticle energies with their ground state (10 atoms, 4 k-points, 2,302 bands, 400 eV screening cutoff): 38 s on 16 vCPUs (Intel Xeon).", "r²SCAN single point with band energies (10 atoms, 4×4×4 k-mesh, bands at 3 k-points): 5 s on 4 vCPUs (AMD EPYC).", "r²SCAN+SOC single point with band energies (10 atoms, 4×4×4 k-mesh, with a search for the band edges over many further k-points): 9 s on 16 vCPUs (Intel Xeon).", "Together these used 18 vCPU-minutes."]}}